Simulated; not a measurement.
{"formula": "Zr4SnN2S", "space_group": "P-6m2", "property": "electric field gradients and quadrupole couplings", "method": {"name": "r²SCAN", "program": "dft", "known_error": "In our tests on 74 crystals, 83 quadrupole couplings of various elements lay typically 10% from the measured ones, and within 25% four times in five, though small ones can be far off."}, "notes": ["The gradients are for atoms at rest. Vzz is the tensor's principal value of largest size. A coupling is the size of eQVzz/h, for the isotope's tabulated quadrupole moment Q (Stone, IAEA, INDC(NDS)-0833, 2021). A site's number counts its element's sites in the structure's order.", "Spin–orbit coupling is left out, which can move the gradients at and beside Sn. In our tests it moved some heavy elements' by next to nothing, and Bi's in Bi₂Se₃ by over half.", "At Zr1, Zr2, Sn and S, a coarser mesh of k-points may change the gradient by up to a quarter, or by 0.04 × 10²¹ V/m² where it is small."], "caution": "Some of these results are doubtful; see the notes after them.", "structure": {"cell": {"a": 3.367, "c": 13.187}, "sites": [["Zr", "2g", 0, 0, 0.3619], ["Zr", "2h", "1/3", "2/3", 0.1801], ["Sn", "1a", 0, 0, 0], ["N", "2i", "2/3", "1/3", 0.2702], ["S", "1d", "1/3", "2/3", 0.5]], "relaxed_in": "r²SCAN", "starting_structure": "a calculated one from the Open Quantum Materials Database"}, "values": {"sites": {"Zr1": {"Vzz_1e21_V_per_m2": 0.63, "asymmetry": 0.0, "isotope": "91Zr", "quadrupole_coupling_size_MHz": 2.66, "highest_NQR_line_MHz": 0.798}, "Zr2": {"Vzz_1e21_V_per_m2": 2.46, "asymmetry": 0.0, "isotope": "91Zr", "quadrupole_coupling_size_MHz": 10.5, "highest_NQR_line_MHz": 3.14}, "Sn": {"Vzz_1e21_V_per_m2": -27.2, "asymmetry": 0.0}, "N": {"Vzz_1e21_V_per_m2": 0.1, "asymmetry": 0.0, "Vzz_axis": "along c", "isotope": "14N", "quadrupole_coupling_size_MHz": 0.05, "highest_NQR_line_MHz": 0.038}, "S": {"Vzz_1e21_V_per_m2": 3.58, "asymmetry": 0.0, "isotope": "33S", "quadrupole_coupling_size_MHz": 6.01, "highest_NQR_line_MHz": 3.01}}}, "ground_state": {"method": "r²SCAN", "program": "dft", "energy_above_hull_meV_per_atom": 85, "magnetic_order": "none"}, "notes_on_the_results": {"notes": ["At N, a coarser mesh of k-points changes the gradient by 26%.", "By Löwdin's projections, N's p orbital along the axis of Vzz holds 1.40 electrons, and the two across it 1.39 each on average. These counts move charge from anions to cations, so they compare only between sites with like neighbours, and to about 0.03 electron. In our tests an imbalance of under 0.2 electron followed the gradient poorly."]}, "run_times": {"this_property": ["r²SCAN single point with electric field gradients (8 atoms, 4,032 k-points): 18 s on 16 vCPUs (AMD EPYC).", "r²SCAN single point with electric field gradients (8 atoms, 1,805 k-points): 30 s on 4 vCPUs (AMD EPYC).", "r²SCAN single point (8 atoms, 900 k-points): 23 s on 4 vCPUs (AMD EPYC).", "Together these used 8.3 vCPU-minutes."]}}